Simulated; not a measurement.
{"film": "amorphous In–Ga oxide (In:Ga = 1:5)", "defect": "one F in place of an O", "series": "F atoms in place of O in amorphous In–Ga oxide (In:Ga = 1:5), from site to site", "method": "Plane-wave PAW DFT in our DFT code, at the one k-point (¼, ¼, ¼) and at the film's own fixed lattice. r²SCAN found the structures, with the middle of a smooth cutoff at 330 eV in the searches and then at 540 eV. HSE06, DD-PBE0 and HISS are single points at those structures, at 510 eV. DD-PBE0 has 1/ε∞ = 0.298 of exact exchange, by the film's calculated ε∞, and HISS is a double range-separated hybrid. An even number of electrons was relaxed without spin, and then tested for a lower magnetic state in r²SCAN, but not in the hybrids. \"HSE06, relaxed\" is no single point, but has each structure converged again in HSE06. At each charge DFT relaxed starting structures about the site. Where a first round of those gave a form of the wanted sort, with an even number of electrons, a learned potential proposed more. The lowest form of that sort was taken, which needn't be the lowest in the cell. Where hops were searched, it then settled, step by step, into any lower minimum that it reaches with its charge kept, either over less than 0.2 eV or, if that minimum is no hop away, by a way no higher than its lowest hop. The film wasn't annealed about it. At +1 it's the ion F⁻ at the chosen O's site, or within 2.5 Å of it. At −1, r²SCAN searched for a form that traps two further electrons on metals, of which one lies within 4.2 Å of that site or of the ion. Where there is none, or the level (+1/−1) lies over the conduction edge, it's a shallow donor as far as this search shows, and any such trap is at most metastable. Its starts had the ion at or beside its site, so that form and level are for an ion that has had no time to diffuse away. Parting into a neutral vacancy and a distant ion is often lower, and is estimated apart, where both were calculated. That adds the vacancy's formation energy to that of the added ion that is its cell's lowest in r²SCAN, with no interaction or barrier. Charge 0 wasn't searched, since all three traps of one electron that we tested gave it to the band in a larger cell. A formation energy has the Fermi level at the same method's conduction edge, counts F from ½F₂ and O from ½O₂ at rest, and has Kumagai and Oba's correction for a charge's images. A level (q/q′) is the Fermi level at which those charges' lowest forms tie. Unless they say otherwise, levels are counted from the same method's conduction edge in the perfect cell, with its atoms at rest, so a positive one is in the band. The valence edge is that cell's highest filled level, and a level under it means that the holes would rather be in the band. Two charges' forms may lie at different places, and what is calculated from both then includes the energy of that move. The edges are from a 2×2×2 mesh through Γ. Electrons that spread over more than a quarter of the atoms are the band's, and give no value. Atoms' charges and spins, lengths and harmonic wavenumbers are r²SCAN's, the last with all but the defect's own atoms held. A free energy adds the ideal gases, those atoms' modes and an O₂'s spin states, less the chosen O's three modes for each O of the film that those atoms include or replace, and no other change in the film's vibrations or edges. To see whether the glass itself had relaxed, each of r²SCAN's forms was undone and relaxed, which can miss a gain. A form one hop away wasn't, and may include one. It's the end of a hop that was recorded, and others may end lower. In, Ga and Zn count as bonded to O, F or N within 2.65, 2.35 and 2.5 Å, and to Cl within 0.35 more. Two anions are bonded within 2.1 Å, or 2.3 with Cl. A metal's count of O leaves out an added O₂. Its bond to O is broken or made if it passes that length by 0.15 Å on both sides. Coordinates are in Å from the middle of the defect's anions, or from the O that has most of a lone hole, as are a form's distances to the chosen site and to other forms. The film's change leaves out any atom that is added or taken out, with its bonds.", "film's_making": "The film is modelled by 8 cubic, periodic and stoichiometric cells of 180 atoms, with no surface and no hydrogen of their own. A learned potential cooled each from a melt, at 10 K/ps from 1,900 to 700 K, at no pressure. r²SCAN relaxed the cells to zero pressure, though a cube keeps a shear stress of about 1 GPa, and aged them: it put a vacancy (neutral, and +2) or a proton at each O, or a hydride beside each metal atom, relaxed, undid that and relaxed again, and kept any form that was over 0.04 eV lower with no O–O or metal–metal bond. A wider search can still find lower ones. A sputtered or ALD film isn't made so, and its structure may differ.", "known_errors": "At 30 sites of ten such defects in three compositions, r²SCAN's search was repeated with up to twice the starts and other random shakes. Of their 55 forms, 51 kept their energy within 0.05 eV. The other four differed by 0.3 to 0.5 eV (20 to 35% of r²SCAN's mean gap), two each way, so a search can miss a lower form. The two that fell were among the five traps beside F or Cl, so the level (+1/−1) may well be too high, there by 0.15 eV. In cells four times as large, relaxed again in r²SCAN at the lower cutoff and with no new search, 55 formation energies moved by 0.13 eV, and 39 levels by 0.12 (root mean squares; both about 9% of that gap). Those of charged added O, of two holes and of two trapped electrons moved by up to 0.5. At the same structures, 16 r²SCAN levels differed in VASP by 0.04 eV, and 47 formation energies by 0.08 (root mean squares; 3 and 6% of that gap). From each method's conduction edge, 27 two-electron levels of added O, and of N, F or Cl in an O's place, lay on average 0.60 eV higher in r²SCAN than in the RPA with G₀W₀'s edge, and 0.42 higher in HSE06 (20 and 14% of G₀W₀'s gap). DD-PBE0's and HISS's differed from the RPA's by 2 and 4% of it (root mean squares).", "lab_check": "No energy or level of this defect in an amorphous film was compared with a measurement, so those and their trends with composition are unchecked. In crystals, the enthalpies of making ZnF₂ and GaF₃ from their metals' oxides and F₂, with O₂ given off, were compared with measured ones, at 298 K and with r²SCAN's harmonic modes. HSE06's were 2.5% off (0.05 eV for each F; a root mean square), within our bar of 0.2 eV, r²SCAN's and DD-PBE0's 3%, and HISS's 6%. In crystalline In₂O₃ and ZnO, r²SCAN's search found no form that traps further electrons. That agrees with measured films of In₂O₃ and (Mg,Zn)O, in which F is a shallow donor, though most of their F gives no carrier. HSE06's gap of amorphous InGaZnO₄ is 21% under measured ones, and DD-PBE0's and HISS's are 8 to 9% over.", "cell": {"atoms": "In12 Ga60 O108", "side_Å": 12.94, "film's_density_g/cm³": 5.5}, "site": "cell 7, site 85 (InGa2), an O that was chosen at random, apart from its cell's others", "that_O_in_the_perfect_film": {"its_metals_(and_how_many_O_each_has)": "Ga at 1.87 Å (5 O), Ga at 1.94 Å (4 O), In at 2.16 Å (6 O)", "Bader_charge_e": -1.3, "electron's_potential_energy_over_the_mean_at_O_eV": -0.28, "atoms_within_3.5_Å_of_it_xyz": "O 0.00 0.00 0.00; Ga -1.81 0.48 0.11; Ga 1.59 0.11 -1.10; In 0.80 1.33 1.50; O 2.50 0.68 0.40; O -1.65 1.63 -1.66; O -1.59 2.16 1.08; O -1.64 -2.36 0.87; Ga 0.03 -3.03 0.33; O -0.71 -2.73 -1.39; O -2.95 -0.49 -1.01; O 1.44 1.46 -2.43; O 0.84 3.07 0.29; O -0.28 0.53 3.21; O 1.84 -2.70 0.31; O -2.99 -0.12 1.59; O 2.46 -1.24 -2.03"}, "cell's_gap_eV": {"r²SCAN": 2.04, "HSE06": 3.14, "DD-PBE0": 4.32, "HISS": 4.13, "HSE06, relaxed": 3.17}, "calculated_static_permittivity_in_the_correction": 11.8, "charges": [{"charge": "+1", "starting_structures": "25", "it_is": "a fluoride ion", "its_anions": [{"atom": "F", "its_metals_(and_how_many_O_each_has)": "Ga at 1.89 Å (3 O), Ga at 2.20 Å (4 O)", "Bader_charge_e": -0.8}], "from_the_chosen_site_Å": 0.58, "film's_change": {"furthest_move": "O by 1.06 Å", "move_over_0.5_Å": "3 O and 2 Ga", "bonds_broken": "1 In–O and 4 Ga–O", "bonds_made": "4 Ga–O"}, "atoms_within_3.5_Å_xyz": "F 0.00 0.00 0.00; Ga 1.67 0.48 -0.75; Ga -2.01 0.09 0.89; O 2.28 1.03 0.90; O -1.39 1.52 1.82; O -1.60 -1.76 1.37; In 0.69 1.68 2.09; Ga -0.03 -2.69 0.80; O -1.55 2.01 -1.31; O -0.83 -2.60 -0.91; O -2.93 -0.29 -0.62; O 2.46 -0.93 -1.58; O 1.78 -2.39 0.75; O 1.44 1.86 -1.98; Ga -2.62 -2.16 -0.68; O 0.58 3.34 0.73", "its_own_atoms'_wavenumbers_cm⁻¹": [424, 215, 185], "formation_energy_eV": {"r²SCAN": -0.24, "HSE06": -0.06, "DD-PBE0": 0.39, "HISS": 0.22, "HSE06, relaxed": -0.03}, "of_which_the_images'_correction_in_r²SCAN_eV": 0.09, "to_add_for_a_free_energy_eV": {"against": "1 bar of F₂ and 0.2 bar of O₂", "100 °C": -0.07}}, {"charge": "−1", "starting_structures": "60, of which 15 shared their charge with a band, or had no bond to hold it", "it_is": "a fluoride ion, with two electrons trapped near it", "its_anions": [{"atom": "F", "its_metals_(and_how_many_O_each_has)": "Ga at 1.82 Å (3 O)", "Bader_charge_e": -0.8}], "trapped_electrons": {"of_the_highest_filled_level": "Ga with 3 O has 27% (and gains 0.75 e), In with 5 O has 15% (and gains 0.36 e)", "closest_of_those_metals": "Ga–In at 2.65 Å, against 3.08 in the perfect film"}, "from_the_chosen_site_Å": 1.47, "film's_change": {"furthest_move": "Ga by 0.84 Å", "move_over_0.5_Å": "1 Ga", "bonds_broken": "1 In–O and 3 Ga–O", "bonds_made": "1 Ga–O"}, "atoms_within_3.5_Å_xyz": "F 0.00 0.00 0.00; Ga 1.64 0.80 -0.02; Ga -1.71 0.44 1.81; O -0.97 -2.46 -0.08; O 2.62 -0.52 -0.82; Ga -0.13 -2.26 -1.70; O -1.65 2.34 -0.33; O 1.38 2.25 -1.19; Ga -0.10 -2.46 1.59; O -2.95 0.07 0.42; O 2.15 1.34 1.64; O 0.50 -0.93 -2.86; O 1.69 -2.04 1.57; O -1.69 -1.58 2.19; Ga -2.69 -1.79 0.26; Ga -0.38 2.80 -1.61; In 0.28 1.95 2.70", "its_own_atoms'_wavenumbers_cm⁻¹": [495, 202, 160], "trapped_electrons'_Kohn–Sham_level_from_the_conduction_edge_eV": {"r²SCAN": -1.06, "HSE06": -1.75, "DD-PBE0": -2.8, "HISS": -2.36, "HSE06, relaxed": -1.79}, "formation_energy_eV": {"r²SCAN": -0.06, "HSE06": -0.33, "DD-PBE0": -0.84, "HISS": -0.71, "HSE06, relaxed": -0.36}, "of_which_the_images'_correction_in_r²SCAN_eV": 0.12, "to_add_for_a_free_energy_eV": {"against": "1 bar of F₂ and 0.2 bar of O₂", "100 °C": -0.07}}], "between_the_charges'_forms_in_r²SCAN_Å": {"+1 and −1": 0.9}, "levels_from_the_conduction_edge_eV": {"(+1/−1)": {"r²SCAN": 0.09, "HSE06": -0.14, "DD-PBE0": -0.61, "HISS": -0.46, "HSE06, relaxed": -0.16}}, "stablest_of_these_charges_at_the_conduction_edge,_before_any_hop": {"r²SCAN": "+1", "HSE06": "−1", "DD-PBE0": "−1", "HISS": "−1", "HSE06, relaxed": "−1"}, "those_methods_agree_on_it": false, "formation_energy_of_this_site's_bare_vacancy,_before_any_settling_elsewhere,_by_charge_eV": {"+2": {"r²SCAN": 4.61, "HSE06": 4.83, "DD-PBE0": 5.85, "HISS": 5.85, "HSE06, relaxed": 4.89}, "0": {"r²SCAN": 4.18, "HSE06": 3.93, "DD-PBE0": 3.97, "HISS": 4.2, "HSE06, relaxed": 3.93}}, "energy_of_filling_it_from_½F₂,_with_electrons_at_the_conduction_edge_eV": {"from charge 0 to +1": {"r²SCAN": -4.42, "HSE06": -3.99, "DD-PBE0": -3.58, "HISS": -3.98, "HSE06, relaxed": -3.96}, "from charge +2 to +1": {"r²SCAN": -4.86, "HSE06": -4.88, "DD-PBE0": -5.45, "HISS": -5.63, "HSE06, relaxed": -4.92}}, "if_it_parts_into_that_vacancy_and_a_distant_ion": {"added_ions_compared_in_this_cell": 2, "formation_energy_of_the_lowest_at_−1_eV": {"r²SCAN": -3.29, "HSE06": -3.27, "DD-PBE0": -3.82, "HISS": -3.85, "HSE06, relaxed": -3.3}, "its_sum_with_the_neutral_vacancy's_eV": {"r²SCAN": 0.89, "HSE06": 0.66, "DD-PBE0": 0.16, "HISS": 0.35, "HSE06, relaxed": 0.63}, "that_sum_over_the_searched_form_at_−1_eV": {"r²SCAN": 0.95, "HSE06": 0.99, "DD-PBE0": 0.99, "HISS": 1.06, "HSE06, relaxed": 0.99}, "level_(+1/−1)_with_that_sum,_from_the_conduction_edge_eV": {"r²SCAN": 0.57, "HSE06": 0.36, "DD-PBE0": -0.12, "HISS": 0.07, "HSE06, relaxed": 0.33}}, "notes": ["In r²SCAN it's a shallow donor here, unless the ion can leave its site behind, and this form at −1 is at most metastable."], "note_on_the_runs": "A run of rough relaxations has up to four, with the time of all and the steps of the longest.", "run_times": ["rough r²SCAN relaxations of a search, in our DFT code, 33 runs (180 atoms): 203 to 2,355 s each on 4 vCPUs (AMD EPYC, Intel Xeon).", "relaxations with a learned potential, and not DFT, 2 runs (180 atoms): 5 s each on one shared H100.", "r²SCAN relaxation and single point, in our DFT code, 2 runs (180 atoms): 206 to 249 s each on 8 vCPUs (AMD EPYC).", "single points in HSE06, DD-PBE0, HISS, with the search for lower states, in our DFT code, 2 runs (180 atoms): 54 to 59 s each on one H100.", "HSE06 relaxation and single point, in our DFT code, 2 runs (180 atoms): 23 s each on one H100.", "r²SCAN force constants by finite differences, in our DFT code, 3 runs (180 atoms): 276 to 449 s each on 8 vCPUs (Intel Xeon).", "the molecule F₂ in each method, with its modes, in our DFT code (2 atoms): 280 s on 8 vCPUs (Intel Xeon).", "the molecule O₂ in each method, in our DFT code (2 atoms): 52 s on one H200.", "rough r²SCAN relaxations of a search, in our DFT code (180 atoms): 9 s on one H200.", "r²SCAN relaxation and single point, in our DFT code (180 atoms): 15 s on one H200.", "single points in HSE06, DD-PBE0, HISS, with the search for lower states, in our DFT code (180 atoms): 36 s on one H200.", "HSE06 relaxation and single point, in our DFT code (180 atoms): 20 s on one H200.", "single points in r²SCAN, HSE06, DD-PBE0, HISS, with the search for lower states, in our DFT code (180 atoms): 120 s on one H200.", "single points in HSE06, with the search for lower states, in our DFT code (180 atoms): 35 s on one H200."]}